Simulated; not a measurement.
{"material": "La(111) on Mo₂N(001) (anti-anatase structure)", "family": "metal films on ceramics with which they would react", "design": {"metal": "La(111)", "substrate": "Mo2N(001)"}, "interface": "La(111) on Mo₂N(001) (anti-anatase structure)", "metal_structure": "fcc", "model": "A clean film on a clean face, at 0 K. It is strained to a common cell with at least six of its atoms to a layer, and never to a smaller one or a multiple of that, even where the two lattices match, so it usually meets the face at many different sites. The work of adhesion is the work to part them, or twice the metal's surface energy if that is less. The contact angle follows from it by the Young–Dupré equation.", "method": "r²SCAN+rVV10 with PAW at 450 eV, in the DFT code. The learned potential PET-MAD searched for the face's reconstruction and the film's placing, and DFT relaxed the lowest that it found, with the ceramic's lower half held and the film's outer layers rigid. There is no dipole correction. Each material's crystal and surface energy, and an insulator's band edges, were calculated once beforehand, and aren't among this design's timed runs.", "check_against_measurements": {"summary": "This method failed its check. On 45 pairs that would react, changes in the work of adhesion were 1.3 J/m² from those of liquid drops, mostly read at second hand, where 0.45 was allowed and predicting none gives 0.94. Under half of the large changes had the right sign. The drops' works were divided by 0.78, for temperature. A real drop lies on the products of its reaction, while this film lies on the unreacted crystal. The angle was not scored, and the height and any barrier are unchecked.", "properties": {}}, "work_of_adhesion_J_per_m2": 1.7, "work_to_part_J_per_m2": 2.88, "work_to_part_before_sides_relax_J_per_m2": 3.21, "work_to_part_by_PET_MAD_J_per_m2": 2.44, "given_back_as_sides_relax_J_per_m2": {"film": 0.21, "ceramic": 0.13}, "contact_angle_degrees": 0, "metal_surface_energy_J_per_m2": 0.85, "ceramic_surface_energy_mean_of_both_faces_J_per_m2": 2.3, "first_layer_above_highest_ceramic_atom_angstrom": 2.25, "first_layer_to_nearest_ceramic_atom": {"La–Mo": {"least_angstrom": 3.08, "mean_angstrom": 3.2, "film_atoms": 11, "film_atoms_near_the_least": 11, "near_means_within_angstrom": 0.35}, "La–N": {"least_angstrom": 2.5, "mean_angstrom": 2.97, "film_atoms": 11, "film_atoms_near_the_least": 6, "near_means_within_angstrom": 0.35}}, "in_the_top_angstrom_of_a_cell_of_the_bare_face": "1 N and 2 Mo", "area_angstrom2": 126.3, "film_principal_strains": [0.0336, -0.0623], "angle_as_laid_between_film_shortest_in_plane_bond_and_face_shortest_repeat_degrees": 12.5, "k_mesh": [4, 1, 1], "crystals": ["Mo₂N is indexed in I41/amd, with a = 4.248 Å, c = 7.903 Å, as DFT relaxed it. It started from the Crystallography Open Database's entry 1541975, which PET-MAD relaxed first."], "structure_relaxed_by_PET_MAD": {"cell_angstrom": [[4.248, 4.248, 0.0], [-16.991, 12.743, 0.0], [0.0, 0.0, 33.126]], "elements": ["Mo", "Mo", "Mo", "Mo", "Mo", "Mo", "Mo", "N", "N", "N", "N", "N", "N", "N", "Mo", "Mo", "Mo", "Mo", "Mo", "Mo", "Mo", "Mo", "Mo", "Mo", "Mo", "Mo", "Mo", "Mo", "N", "N", "N", "N", "N", "N", "N", "Mo", "Mo", "Mo", "Mo", "Mo", "Mo", "Mo", "Mo", "Mo", "Mo", "Mo", "Mo", "Mo", "Mo", "N", "N", "N", "N", "N", "N", "N", "Mo", "Mo", "Mo", "Mo", "Mo", "Mo", "Mo", "Mo", "Mo", "Mo", "Mo", "Mo", "Mo", "Mo", "N", "N", "N", "N", "N", "N", "N", "Mo", "Mo", "Mo", "Mo", "Mo", "Mo", "Mo", "Mo", "Mo", "Mo", "Mo", "Mo", "Mo", "Mo", "N", "N", "N", "N", "N", "N", "N", "Mo", "Mo", "Mo", "Mo", "Mo", "Mo", "Mo", "Mo", "Mo", "Mo", "Mo", "Mo", "Mo", "Mo", "N", "N", "N", "N", "N", "N", "N", "Mo", "Mo", "Mo", "Mo", "Mo", "Mo", "Mo", "La", "La", "La", "La", "La", "La", "La", "La", "La", "La", "La", "La", "La", "La", "La", "La", "La", "La", "La", "La", "La", "La", "La", "La", "La", "La", "La", "La", "La", "La", "La", "La", "La", "La", "La", "La", "La", "La", "La", "La", "La", "La", "La", "La"], "positions_angstrom": [[-12.731, 12.744, 5.77], [-8.483, 8.496, 5.77], [-8.483, 12.744, 5.77], [-4.236, 4.249, 5.77], [-4.236, 8.496, 5.77], [-16.979, 12.744, 5.77], [0.012, 4.249, 5.77], [-12.744, 14.866, 5.5], [-8.496, 10.618, 5.5], [-12.744, 10.618, 5.5], [-4.248, 6.371, 5.5], [-4.248, 10.618, 5.5], [-0.001, 2.123, 5.5], [-0.001, 6.371, 5.5], [-10.62, 14.868, 5.861], [-6.372, 10.621, 5.861], [-10.62, 10.621, 5.861], [-2.124, 6.373, 5.861], [-6.372, 6.373, 5.861], [2.124, 2.125, 5.861], [-2.124, 2.125, 5.861], [-10.616, 12.741, 7.546], [-6.368, 8.494, 7.546], [-10.616, 8.494, 7.546], [-2.12, 4.246, 7.546], [-2.12, 8.494, 7.546], [-14.864, 12.741, 7.546], [2.127, 4.246, 7.546], [-12.744, 12.742, 7.765], [-8.496, 8.495, 7.765], [-8.496, 12.742, 7.765], [-4.248, 4.247, 7.765], [-4.248, 8.495, 7.765], [4.247, 4.247, 7.765], [-0.001, 4.247, 7.765], [-12.75, 14.867, 7.66], [-8.502, 10.619, 7.66], [-12.75, 10.619, 7.66], [-4.254, 6.371, 7.66], [-4.254, 10.619, 7.66], [-0.006, 2.124, 7.66], [-0.006, 6.371, 7.66], [-10.619, 14.867, 9.612], [-6.372, 10.619, 9.612], [-10.619, 10.619, 9.612], [-2.124, 6.372, 9.612], [-6.372, 6.372, 9.612], [2.124, 2.124, 9.612], [-2.124, 2.124, 9.612], [-10.619, 12.743, 9.722], [-6.372, 8.496, 9.722], [-10.619, 8.496, 9.722], [-2.124, 4.248, 9.722], [-2.124, 8.496, 9.722], [-14.867, 12.743, 9.722], [2.124, 4.248, 9.722], [-12.743, 12.743, 9.832], [-8.496, 8.496, 9.832], [-8.496, 12.743, 9.832], [-4.248, 4.248, 9.832], [-4.248, 8.496, 9.832], [0.0, 0.0, 9.832], [0.0, 4.248, 9.832], [-12.746, 14.861, 11.479], [-8.492, 10.616, 11.478], [-12.745, 10.632, 11.479], [-4.252, 6.381, 11.478], [-8.496, 6.375, 11.495], [0.002, 2.136, 11.48], [0.001, 6.363, 11.479], [-10.629, 14.841, 11.705], [-6.373, 10.587, 11.721], [-10.623, 10.587, 11.696], [-2.132, 6.345, 11.696], [-6.381, 6.344, 11.723], [2.118, 2.095, 11.717], [-2.124, 2.092, 11.705], [-10.634, 12.725, 11.79], [-6.376, 8.473, 11.78], [-10.622, 8.465, 11.79], [-2.114, 4.226, 11.792], [-2.131, 8.484, 11.79], [-14.861, 12.731, 11.783], [2.109, 4.218, 11.782], [-12.738, 12.731, 13.696], [-8.506, 8.476, 13.754], [-8.503, 12.726, 13.7], [-4.248, 4.234, 13.703], [-4.246, 8.482, 13.756], [4.245, 4.232, 13.778], [-0.016, 4.229, 13.693], [-12.754, 14.86, 13.549], [-8.495, 10.589, 13.54], [-12.751, 10.598, 13.54], [-4.26, 6.356, 13.541], [-8.5, 6.349, 13.583], [0.001, 2.087, 13.55], [-0.004, 6.348, 13.54], [-10.639, 14.882, 13.837], [-6.368, 10.58, 13.87], [-10.624, 10.599, 13.832], [-2.127, 6.357, 13.833], [-6.383, 6.383, 13.872], [2.123, 2.111, 13.862], [-2.109, 2.084, 13.837], [-10.617, 12.759, 15.554], [-6.378, 8.476, 15.705], [-10.656, 8.46, 15.58], [-2.127, 4.188, 15.554], [-2.09, 8.493, 15.582], [-14.848, 12.76, 15.651], [2.101, 4.202, 15.645], [-12.737, 12.737, 15.792], [-8.535, 8.504, 15.847], [-8.516, 12.743, 15.826], [-4.24, 4.228, 15.828], [-4.222, 8.46, 15.851], [-16.995, 12.73, 15.968], [-0.018, 4.231, 15.787], [-12.766, 14.869, 15.637], [-8.483, 10.631, 15.599], [-12.8, 10.606, 15.577], [-4.269, 6.34, 15.599], [-4.257, 10.604, 15.687], [0.032, 2.096, 15.636], [0.045, 6.367, 15.578], [-8.044, 16.65, 18.234], [-8.582, 12.799, 18.295], [-10.599, 19.135, 18.225], [-11.107, 15.482, 18.19], [-17.412, 17.333, 18.232], [-14.386, 18.525, 18.163], [-20.558, 20.678, 18.261], [-16.871, 21.181, 18.298], [-23.258, 23.16, 18.26], [-19.232, 23.555, 18.26], [-21.909, 26.046, 18.257], [-10.163, 14.11, 21.538], [-6.697, 14.922, 21.545], [-12.857, 16.912, 21.447], [-9.482, 17.608, 21.419], [-15.63, 19.474, 21.536], [-12.033, 20.262, 21.486], [-18.266, 22.249, 21.555], [-14.831, 23.03, 21.552], [-20.924, 24.888, 21.505], [-21.752, 21.554, 21.506], [-24.522, 24.126, 21.578], [-8.578, 15.753, 24.606], [-9.351, 12.277, 24.606], [-11.282, 18.456, 24.606], [-12.054, 14.98, 24.606], [-13.985, 21.159, 24.606], [-14.757, 17.683, 24.606], [-16.688, 23.862, 24.606], [-17.46, 20.386, 24.606], [-19.391, 26.565, 24.606], [-20.163, 23.09, 24.606], [-22.866, 25.793, 24.606], [-7.163, 17.168, 27.626], [-7.935, 13.693, 27.626], [-9.866, 19.872, 27.626], [-10.638, 16.396, 27.626], [-16.817, 18.327, 27.626], [-13.341, 19.099, 27.626], [-19.52, 21.03, 27.626], [-16.044, 21.802, 27.626], [-22.223, 23.733, 27.626], [-18.747, 24.505, 27.626], [-21.45, 27.208, 27.626]]}, "structure_relaxed_by_DFT": {"cell_angstrom": [[4.248, 4.248, 0.0], [-16.991, 12.743, 0.0], [0.0, 0.0, 33.126]], "elements": ["Mo", "Mo", "Mo", "Mo", "Mo", "Mo", "Mo", "N", "N", "N", "N", "N", "N", "N", "Mo", "Mo", "Mo", "Mo", "Mo", "Mo", "Mo", "Mo", "Mo", "Mo", "Mo", "Mo", "Mo", "Mo", "N", "N", "N", "N", "N", "N", "N", "Mo", "Mo", "Mo", "Mo", "Mo", "Mo", "Mo", "Mo", "Mo", "Mo", "Mo", "Mo", "Mo", "Mo", "N", "N", "N", "N", "N", "N", "N", "Mo", "Mo", "Mo", "Mo", "Mo", "Mo", "Mo", "Mo", "Mo", "Mo", "Mo", "Mo", "Mo", "Mo", "N", "N", "N", "N", "N", "N", "N", "Mo", "Mo", "Mo", "Mo", "Mo", "Mo", "Mo", "Mo", "Mo", "Mo", "Mo", "Mo", "Mo", "Mo", "N", "N", "N", "N", "N", "N", "N", "Mo", "Mo", "Mo", "Mo", "Mo", "Mo", "Mo", "Mo", "Mo", "Mo", "Mo", "Mo", "Mo", "Mo", "N", "N", "N", "N", "N", "N", "N", "Mo", "Mo", "Mo", "Mo", "Mo", "Mo", "Mo", "La", "La", "La", "La", "La", "La", "La", "La", "La", "La", "La", "La", "La", "La", "La", "La", "La", "La", "La", "La", "La", "La", "La", "La", "La", "La", "La", "La", "La", "La", "La", "La", "La", "La", "La", "La", "La", "La", "La", "La", "La", "La", "La", "La"], "positions_angstrom": [[-12.731, 12.744, 5.77], [-8.483, 8.496, 5.77], [-8.483, 12.744, 5.77], [-4.236, 4.249, 5.77], [-4.236, 8.496, 5.77], [-16.979, 12.744, 5.77], [0.012, 4.249, 5.77], [-12.744, 14.866, 5.5], [-8.496, 10.618, 5.5], [-12.744, 10.618, 5.5], [-4.248, 6.371, 5.5], [-4.248, 10.618, 5.5], [-0.001, 2.123, 5.5], [-0.001, 6.371, 5.5], [-10.62, 14.868, 5.861], [-6.372, 10.621, 5.861], [-10.62, 10.621, 5.861], [-2.124, 6.373, 5.861], [-6.372, 6.373, 5.861], [2.124, 2.125, 5.861], [-2.124, 2.125, 5.861], [-10.616, 12.741, 7.546], [-6.368, 8.494, 7.546], [-10.616, 8.494, 7.546], [-2.12, 4.246, 7.546], [-2.12, 8.494, 7.546], [-14.864, 12.741, 7.546], [2.127, 4.246, 7.546], [-12.744, 12.742, 7.765], [-8.496, 8.495, 7.765], [-8.496, 12.742, 7.765], [-4.248, 4.247, 7.765], [-4.248, 8.495, 7.765], [4.247, 4.247, 7.765], [-0.001, 4.247, 7.765], [-12.75, 14.867, 7.66], [-8.502, 10.619, 7.66], [-12.75, 10.619, 7.66], [-4.254, 6.371, 7.66], [-4.254, 10.619, 7.66], [-0.006, 2.124, 7.66], [-0.006, 6.371, 7.66], [-10.619, 14.867, 9.612], [-6.372, 10.619, 9.612], [-10.619, 10.619, 9.612], [-2.124, 6.372, 9.612], [-6.372, 6.372, 9.612], [2.124, 2.124, 9.612], [-2.124, 2.124, 9.612], [-10.619, 12.743, 9.722], [-6.372, 8.496, 9.722], [-10.619, 8.496, 9.722], [-2.124, 4.248, 9.722], [-2.124, 8.496, 9.722], [-14.867, 12.743, 9.722], [2.124, 4.248, 9.722], [-12.743, 12.743, 9.832], [-8.496, 8.496, 9.832], [-8.496, 12.743, 9.832], [-4.248, 4.248, 9.832], [-4.248, 8.496, 9.832], [0.0, 0.0, 9.832], [0.0, 4.248, 9.832], [-12.746, 14.856, 11.481], [-8.494, 10.601, 11.48], [-12.745, 10.635, 11.476], [-4.251, 6.39, 11.48], [-8.496, 6.374, 11.494], [0.001, 2.136, 11.481], [0.0, 6.356, 11.476], [-10.624, 14.867, 11.718], [-6.371, 10.614, 11.728], [-10.619, 10.614, 11.713], [-2.126, 6.368, 11.713], [-6.373, 6.368, 11.728], [2.123, 2.12, 11.728], [-2.12, 2.116, 11.718], [-10.634, 12.742, 11.796], [-6.375, 8.493, 11.796], [-10.603, 8.49, 11.802], [-2.114, 4.244, 11.796], [-2.145, 8.496, 11.803], [-14.862, 12.746, 11.797], [2.114, 4.24, 11.796], [-12.722, 12.743, 13.648], [-8.504, 8.486, 13.696], [-8.505, 12.744, 13.696], [-4.238, 4.245, 13.695], [-4.24, 8.504, 13.7], [4.248, 4.246, 13.778], [-0.021, 4.246, 13.649], [-12.744, 14.886, 13.555], [-8.495, 10.611, 13.544], [-12.742, 10.617, 13.541], [-4.251, 6.377, 13.545], [-8.497, 6.37, 13.576], [-0.001, 2.102, 13.556], [-0.003, 6.37, 13.541], [-10.632, 14.86, 13.846], [-6.366, 10.629, 13.865], [-10.619, 10.628, 13.837], [-2.127, 6.362, 13.837], [-6.378, 6.366, 13.866], [2.123, 2.125, 13.862], [-2.112, 2.133, 13.846], [-10.62, 12.78, 15.558], [-6.376, 8.499, 15.672], [-10.635, 8.469, 15.568], [-2.121, 4.208, 15.558], [-2.105, 8.521, 15.566], [-14.83, 12.775, 15.596], [2.086, 4.221, 15.597], [-12.726, 12.739, 15.731], [-8.519, 8.525, 15.791], [-8.502, 12.76, 15.817], [-4.237, 4.238, 15.814], [-4.221, 8.469, 15.796], [-16.992, 12.742, 15.999], [-0.016, 4.255, 15.734], [-12.784, 14.882, 15.655], [-8.463, 10.678, 15.622], [-12.791, 10.602, 15.61], [-4.284, 6.324, 15.624], [-4.249, 10.615, 15.701], [0.042, 2.11, 15.657], [0.044, 6.396, 15.609], [-8.129, 16.708, 18.22], [-8.621, 12.879, 18.31], [-10.61, 19.129, 18.211], [-11.12, 15.453, 18.198], [-17.335, 17.311, 18.224], [-14.348, 18.561, 18.2], [-20.586, 20.666, 18.239], [-16.855, 21.132, 18.306], [-23.189, 23.12, 18.292], [-19.262, 23.644, 18.291], [-21.864, 26.1, 18.234], [-10.05, 14.22, 21.68], [-6.676, 14.945, 21.509], [-12.808, 16.898, 21.443], [-9.314, 17.689, 21.647], [-15.504, 19.586, 21.661], [-11.971, 20.363, 21.646], [-18.174, 22.27, 21.63], [-14.724, 23.061, 21.51], [-20.765, 24.917, 21.602], [-21.763, 21.621, 21.613], [-24.407, 24.238, 21.614], [-8.637, 15.69, 24.545], [-9.409, 12.214, 24.545], [-11.34, 18.393, 24.545], [-12.112, 14.917, 24.545], [-14.043, 21.096, 24.545], [-14.816, 17.62, 24.545], [-16.746, 23.799, 24.545], [-17.519, 20.323, 24.545], [-19.45, 26.502, 24.545], [-20.222, 23.026, 24.545], [-22.925, 25.73, 24.545], [-7.221, 17.105, 27.565], [-7.994, 13.63, 27.565], [-9.924, 19.808, 27.565], [-10.697, 16.333, 27.565], [-16.875, 18.264, 27.565], [-13.4, 19.036, 27.565], [-19.578, 20.967, 27.565], [-16.103, 21.739, 27.565], [-22.281, 23.67, 27.565], [-18.806, 24.442, 27.565], [-21.509, 27.145, 27.565]]}, "work_of_adhesion_is_capped": "The calculated work to part is larger than the metal's own work of cohesion, so the work of adhesion is the latter. The work to part is the interface's, and a margin of under about 0.1 J/m² doesn't settle which would break first.", "notes_on_the_results": {"warnings": ["By PET-MAD's energies of known phases, these two would react, by 0.56 eV an atom. This is their contact before any new phase has grown."]}, "run_times": ["search of a film's placings with PET-MAD (170 atoms): 165 s on 16 vCPUs (AMD EPYC).", "r²SCAN+rVV10 relaxation of a slab, 5 runs (44 to 170 atoms): 149 to 1,800 s each on 16 vCPUs (Intel Xeon)."]}